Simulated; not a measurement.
{"formula": "Ca4Au5Sn3", "space_group": "Cm", "property": "relaxed structure and formation energy", "method": {"name": "r²SCAN", "program": "dft", "known_error": "On alloys and other crystals with few anions or none in our tests, it missed measured formation enthalpies by 0.05 eV per atom and volumes by 1.5% on average. Its competing phases and elements may have used any of our builds. Put on one zero, their energies agreed within 0.13 meV per atom in nine of ten, but about one magnetic run in fifty ended in another state."}, "notes": ["A learned potential took the relaxation's first steps, and DFT finished it. No distortion of lower symmetry was looked for, except any that an order of spins or orbitals brings, so the crystal may be unstable against one.", "The values with spin–orbit coupling rest on a further run, with no atom moved. All the others leave it out.", "The hull is built from a list of measured and predicted phases of these elements, in the same method. Most of those were relaxed by a learned potential and then loosely by DFT, which in a few left the potential's cell as it was.", "In our tests the cohesive energies of 22 transition metals missed by 0.4 eV per atom on average, and a compound carries its elements' errors in proportion.", "The states at the Fermi level are averaged over about 0.1 eV.", "A label such as Ca1 counts that element's sites, in the structure's order.", "The formation energy is relative to fcc Ca, fcc Au and grey Sn.", "Our list of phases has no other structure of this formula, so none was compared.", "r²SCAN puts grey tin, the reference for Sn, about 0.1 eV per atom too far below white tin, the metal (against the real difference in Mehl et al., arXiv:2010.07168). So a metal's formation energy can be about 0.1 eV too high for each Sn atom, as our fit to measured intermetallics also finds, with a wide scatter. That changes its energy above the hull only where elemental Sn is a competing phase."], "structure": {"cell": {"a": 11.183, "b": 4.696, "c": 10.896, "beta": 95.71}, "sites": [["Ca", "2a", 0, 0, 0], ["Ca", "2a", 0.2018, 0, 0.2724], ["Ca", "2a", 0.4969, 0, 0.493], ["Ca", "2a", 0.7041, 0, 0.8017], ["Au", "2a", 0.006, 0, 0.7061], ["Au", "2a", 0.29, 0, 0.9916], ["Au", "2a", 0.4952, 0, 0.2046], ["Au", "2a", 0.7035, 0, 0.0865], ["Au", "2a", 0.7849, 0, 0.4845], ["Sn", "2a", 0.2088, 0, 0.5817], ["Sn", "2a", 0.409, 0, 0.7816], ["Sn", "2a", 0.9055, 0, 0.2795]], "relaxed_in": "r²SCAN", "before_relaxation": {"source": "a guess, made by putting other elements into another crystal's structure, and relaxing or resizing it with learned potentials", "space_group": "Cm", "cell": {"a": 11.117, "b": 4.708, "c": 10.976, "beta": 95.8}, "sites": [["Ca", "2a", 0, 0, 0], ["Ca", "2a", 0.2056, 0, 0.2716], ["Ca", "2a", 0.4961, 0, 0.4939], ["Ca", "2a", 0.7064, 0, 0.7981], ["Au", "2a", 0.0089, 0, 0.7089], ["Au", "2a", 0.2904, 0, 0.9878], ["Au", "2a", 0.5009, 0, 0.2065], ["Au", "2a", 0.7092, 0, 0.0853], ["Au", "2a", 0.7832, 0, 0.4804], ["Sn", "2a", 0.209, 0, 0.579], ["Sn", "2a", 0.4097, 0, 0.7796], ["Sn", "2a", 0.9096, 0, 0.2792]]}}, "values": {"formation_energy_eV_per_atom": -0.784, "energy_above_hull_meV_per_atom": 9, "cohesive_energy_eV_per_atom": 3.72, "band_gap_eV": 0.0, "states_at_fermi_level_per_eV_per_atom": 0.36, "unenhanced_sommerfeld_coefficient_mJ_per_K2_per_mol_of_atoms": 0.84, "density_g_per_cm3": 8.76, "volume_Å3_per_atom": 23.72, "magnetic_order": "none", "formation_energy_with_spin_orbit_eV_per_atom": -0.793, "band_gap_with_spin_orbit_eV": 0.0, "states_at_fermi_level_with_spin_orbit_per_eV_per_atom": 0.36, "dimensions_of_bonding": 3, "is_polar": true, "nearest_neighbours_Å": {"Au–Sn": 2.71, "Au–Au": 2.77, "Ca–Au": 3.1}, "neighbours": {"Ca1": "9 Au at 3.21 to 3.54 Å, 3 Sn (1 at 3.32 and 2 at 3.43 Å) and 2 Ca at 3.55 and 3.77 Å", "Ca2": "8 Au at 3.10 to 3.43 Å, 4 Sn (2 at 3.27, 1 at 3.32 and 1 at 3.36 Å) and 2 Ca at 3.55 and 3.89 Å", "Ca3": "6 Au at 3.14 to 3.33 Å, 6 Sn (3 at 3.39, 2 at 3.41 and 1 at 3.45 Å) and 2 Ca at 3.89 Å", "Ca4": "7 Au at 3.10 to 3.66 Å, 5 Sn (1 at 3.29, 2 at 3.30 and 2 at 3.36 Å) and 2 Ca at 3.77 and 3.89 Å", "Au1 and Au5": "3 Sn at 2.72 to 2.76 Å, 6 Ca at 3.21 to 3.66 Å and 1 Au at 3.28 Å", "Au2": "1 Sn at 2.76 Å, 3 Au (2 at 2.78 and 1 at 3.10 Å) and 6 Ca at 3.21 to 3.32 Å", "Au3": "2 Sn at 2.71 Å, 2 Au at 2.77 and 3.10 Å and 6 Ca at 3.14 to 3.43 Å", "Au4": "3 Au (1 at 2.77 and 2 at 2.78 Å), 1 Sn at 2.93 Å and 6 Ca (3 at 3.10, 2 at 3.34 and 1 at 3.54 Å)", "Sn1 and Sn2": "3 Au at 2.75 to 2.76 Å, 1 Sn at 2.96 Å and 6 Ca at 3.29 to 3.45 Å", "Sn3": "4 Au (2 at 2.71, 1 at 2.72 and 1 at 2.93 Å) and 6 Ca (2 at 3.27, 2 at 3.32 and 2 at 3.39 Å)"}, "lowest_mixture_of_other_formulas": [{"formula": "CaAuSn", "space_group": "Pnma", "share_of_atoms": 0.75, "formation_energy_eV_per_atom": -0.802, "structure_is_from": "the Materials Project"}, {"formula": "CaAu2", "space_group": "Imma", "share_of_atoms": 0.25, "formation_energy_eV_per_atom": -0.763, "structure_is_from": "the Materials Project"}], "energy_above_that_mixture_meV_per_atom": 9}, "notes_on_the_results": {"notes": ["The relaxed crystal is itself among the listed phases, one built by analogy with a form of Ca₄Au₅Ge₃.", "No lower state came from starting with parallel spins."]}, "run_times": {"relaxation_and_ground_state": ["The learned potential PET-MAD, first guess at the structure, which DFT may not use (12 atoms): 14 s on 4 vCPUs (Intel Xeon).", "r²SCAN single point, 2 runs (12 atoms): 33 s (128 k-points, light settings) and 67 s (40 k-points, spin-polarised) on 4 vCPUs (Intel Xeon).", "r²SCAN single point, 3 runs (12 atoms): from 9 s (128 k-points, spin-polarised, light settings) to 31 s (384 k-points) on 16 vCPUs, summing to 71 s.", "r²SCAN relaxation (12 atoms, 160 k-points, 5 steps): 23 s on 16 vCPUs (Intel Xeon).", "r²SCAN single point with band energies (12 atoms, 180 k-points, bands at 236 k-points): 47 s on 16 vCPUs (Intel Xeon).", "r²SCAN single point with density of states (12 atoms, 72 k-points, 576-point k-mesh for the density of states): 23 s on 16 vCPUs (Intel Xeon).", "r²SCAN+SOC single point with density of states (12 atoms, 72 k-points, 576-point k-mesh for the density of states): 2.2 min on 16 vCPUs (Intel Xeon).", "Together these used 87 vCPU-minutes."]}}